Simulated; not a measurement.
{"formula": "ZrMo2O8", "space_group": "C2/m", "property": "point defect", "of": {"defect": "C on O's site", "site": ["O", "8j", 0.107, 0.2446, 0.8243]}, "method": {"name": "HSE06 supercell at one k-point, with the atoms relaxed from where r²SCAN+rVV10 left them after a search in PBEsol, and corrected for its size, with r²SCAN+rVV10's changes of energy in a larger supercell of 132 atoms", "program": "VASP 6.6.1, with our DFT code for the band gap and the permittivities, and pydefect 0.10.1 for the correction", "known_error": "Only two deep acceptors' levels were checked, which were 0.06 and 0.13 eV deeper than measured; those tests had no larger supercell and no relaxation in the hybrid."}, "notes": ["In such a compound of Mo, HSE06's gap may be too wide as well as too narrow, and the levels' depths err with it.", "The remaining notes are on the crystal's structure and ground state.", "In a wide-gap oxide of Ti, V, Nb, Ta, Mo or W, the gap in r²SCAN+rVV10 is typically 0 to 15% below the measured edge of absorption, by our tests."], "caution": "Some of these results are doubtful; see the notes after them.", "values": {"host_band_gap_eV": 4.43, "stable_charges": null, "transition_levels": [{"charges": "+4/0", "above_valence_band_eV": null, "below_conduction_band_eV": null}, {"charges": "0/-2", "above_valence_band_eV": null, "below_conduction_band_eV": null}]}, "structure": {"cell": {"a": 9.713, "b": 6.024, "c": 5.383, "beta": 94.35}, "sites": [["Zr", "2a", 0, 0, 0], ["Mo", "4i", 0.3452, 0, 0.3172], ["O", "4i", 0.1612, 0, 0.284], ["O", "4i", 0.3882, 0, 0.6325], ["O", "8j", 0.107, 0.2446, 0.8243]], "relaxed_in": "r²SCAN+rVV10", "starting_structure": "a calculated one from the Materials Project"}, "ground_state": {"method": "r²SCAN+rVV10", "program": "our DFT code", "energy_above_hull_meV_per_atom": 26, "magnetic_order": "none"}, "notes_on_the_results": {"notes": ["Charges from +4 to −2 were calculated, in a supercell of 66 atoms whose images lie 9.7 Å apart. There, at one mean-value k-point, away from Γ, VASP relaxed 130 defect structures with PBEsol, and then, with r²SCAN+rVV10, the best at each charge that the defect held. A relaxation stops, often at its first step in the second functional, once it is predicted to gain under 4 meV more in the first or 8 meV in the second, and that gain is counted. One that runs out of steps may have up to 50 meV left. The size correction (after Kumagai and Oba) uses a static permittivity of 10 to 24 by axis. Each of three sites of O had its own search through the charges. The numbers here are for the site O3, on which the defect costs least in r²SCAN+rVV10, to within 0.05 eV, at a charge of 0.", "VASP then relaxed the perfect cell and seven of the defect's structures in HSE06, on the same lattice but without dispersion forces. The perfect cell's atoms moved by up to 0.05 Å, which gained 0.39 eV, and the defect's structures were given the same moves beforehand. The valence-band top is the perfect cell's highest level, moved by r²SCAN's step from its k-point to the true top. The gap of 4.43 eV is HSE06's by our DFT code on r²SCAN's structure, plus the 0.14 eV by which relaxing widened it at the cell's k-point.", "The study in r²SCAN has these doubts. At a charge of −2, but for the move of the conduction-band bottom to HSE06's, electrons are bound hardly more deeply than in the perfect crystal, if at all, and may lie on the host. So that charge isn't counted. The closed shell at a charge of +2 came out unstable beside a stable open one, from whose structure it wasn't started. So a lower form or spin of it may have been missed, and its energy and levels aren't settled. That charge may be the lowest in mid-gap, so the energy there isn't settled. Whether a charge more negative than 0 is stable isn't known, since that turns on an energy that this method can't give. The hybrid started only from its structures, so a level beside a charge of +2 and −2 isn't settled here either.", "With r²SCAN+rVV10, VASP also relaxed the states that are stable or nearly so in a larger supercell, of 132 atoms whose images lie 12.3 Å apart, and corrected them likewise. That changed their energies by +0.31 eV at +4, +0.30 eV at +3, +0.16 eV at +2, +0.01 eV at +1, −0.09 eV at 0, 0.00 eV at −1 and +0.05 eV at −2. HSE06 wasn't run in that cell, and its energies at those charges are given the same changes. A still larger cell might move a level by up to as much again, either way.", "As the Fermi level rises through the gap, the defect's charge seems to go from +4 to 0, then −2. (+4/0) isn't settled, and came out 2.98 eV above the valence-band top and 1.45 eV below the conduction-band bottom. It takes more than one electron at once (negative U), and there the charge +3 lies 0.67 eV higher, +2 lies 0.24 eV higher and +1 lies 0.01 eV higher. (0/−2) isn't settled, and came out 4.21 eV above the valence-band top and 0.22 eV below the conduction-band bottom. It takes more than one electron at once (negative U), and there the charge −1 lies 0.70 eV higher.", "Counting from the valence-band top, the study from r²SCAN+rVV10's energies, in HSE06's gap of 4.29 eV on r²SCAN's structure, has (+4/+1) at 2.77 eV; (+1/0) at 2.87 eV; (0/−2) at 3.94 eV. Not all of that study's levels are settled.", "At a charge of −2, it has 1 Mo at 1.73 Å and 1 Zr at 2.14 Å, where O had 1 Mo at 1.78 Å and 1 Zr at 2.07 Å. At a charge of 0, it has 1 O at 1.28 Å and 1 Mo at 1.75 Å, where O had 1 Mo at 1.78 Å and 1 Zr at 2.07 Å (of which 1 Zr is now 3.03 Å away), and lies 2.1 Å off the site, and one O atom has moved 2.5 Å towards the defect's site. At a charge of +4, it has 2 O at 1.23 to 1.35 Å, where O had 1 Mo at 1.78 Å and 1 Zr at 2.07 Å (of which 1 Zr is now 3.25 Å away and 1 Mo is now 2.22 Å away), and lies 1.1 Å off the site, and one O atom has moved 2.5 Å towards the defect's site.", "At a charge of +2 it can rearrange, but the best such structure that was found misses being stable by 0.24 eV where it comes nearest: it has 1 O at 1.18 Å and 1 Mo at 1.88 Å, where O had 1 Mo at 1.78 Å and 1 Zr at 2.07 Å (of which 1 Zr is now 3.51 Å away), and lies 2.2 Å off the site, and one O atom has moved 2.8 Å towards the defect's site.", "The defect's own relaxation in HSE06 gained 0.19 eV at +4, 0.12 eV at +3, 0.17 eV at +2, 0.11 eV at +1, 0.09 eV at 0, 0.02 eV at −1 and 0.04 eV at −2.", "The following capture's numbers are only for information, and aren't settled, since one of its two states isn't counted as stable. At a charge of 0 the defect can capture a hole from the valence-band top, which frees 2.97 eV. The atoms then move, by 4.7 amu^½ Å in mass-weighted distance, and give 1.14 eV to phonons, so the emission peaks at 1.83 eV. Of that relaxation, 0.32 eV is the correction for the cell's size, mostly for the ions' polarisation beyond it. The motion and its forces are only those within the cell. By the forces that set off that motion, the phonons' mean energy is 106 meV, and so the Huang–Rhys factor is 11. That makes the band 0.82 eV wide at half its height in the cold, and 0.83 eV at 300 K. The two states' parabolas cross 0.73 eV up, which is the classical barrier to capture without light. Any error in HSE06's gap passes into these energies. This capture is at the level (+1/0), 2.97 eV above the valence-band top and 1.46 eV below the conduction-band bottom. That isn't among the levels above, since the state at a charge of +1 misses being stable by 0.01 eV where it comes nearest. In that state, with one unpaired electron and 83% of the atoms' spin on one Mo, one C and two O, it has 1 O at 1.23 Å and 1 Mo at 1.80 Å, where O had 1 Mo at 1.78 Å and 1 Zr at 2.07 Å (of which 1 Zr is now 3.47 Å away), and lies 2.2 Å off the site, and one O atom has moved 2.7 Å towards the defect's site.", "At a charge of +4 at least one starting structure didn't settle, or rearranged the whole cell, and is left out. That near the conduction-band bottom, and at so high a charge, (0/−2) may not lie in the gap at all, given the error of the correction for the cell's size.", "The levels on the other sites are only for information, and are from r²SCAN+rVV10's energies in the first supercell, counted from HSE06's valence-band top. On O2 it costs 0.65 eV less in mid-gap, and has (+4/+3) at 3.04 eV; (+3/0) at 3.14 eV; (0/−2) at 3.38 eV. On O1 it costs 0.80 eV less in mid-gap, and has (+4/+2) unsettled at 3.22 eV; (+2/+1) at 3.23 eV; (+1/−2) at 3.40 eV. So a lower state on another site may have been missed.", "No charge more positive than +4 was calculated, though it may reach one, so a level may be missing. At a charge of 0 it has moved so far that it is really an interstitial beside a vacancy. Only the nearest neighbours are listed, so longer bonds may be left out. An element's sites are numbered in the order in which the structure lists them.", "The remaining notes are on the crystal's structure and ground state.", "The crystal's relaxation moved far from the starting structure.", "The crystal lies 26 meV per atom above another structure of this formula, a measured one (COD 1540280) in space group C2/c."]}, "run_times": {"this_property": ["Our DFT code, r²SCAN single point, 2 runs (11 atoms): 8 s (72 k-points) and 14 s (240 k-points) on 4 vCPUs (AMD EPYC).", "Our DFT code, r²SCAN single point with band energies (11 atoms, 72 k-points, bands at 123 k-points): 7 s on 16 vCPUs (AMD EPYC).", "Our DFT code, r²SCAN single point with band energies, 2 runs (11 atoms): 8 s (135 k-points, bands at 4 k-points) and 9 s (72 k-points, bands at 19 k-points) on 4 vCPUs (AMD EPYC).", "Our DFT code, HSE06 single point with band energies (11 atoms, 36 k-points, bands at 5 k-points): 49 s on 16 vCPUs (AMD EPYC).", "Our DFT code, r²SCAN DFPT Γ-point phonons, permittivity and Born charges with their ground state (11 atoms, 72 k-points, further k-points of its own for the field's response): 19 s on 16 vCPUs (AMD EPYC).", "pydefect, finite-size charge corrections, 132 runs: 2 to 4 s each on 4 vCPUs, summing to 5.3 min.", "Its runs, timed or not, include those on the perfect crystal, and the semilocal search for the defect's structures."]}}